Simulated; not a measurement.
{"material": "amorphous Ge₀.₆Al₀.₄O₁.₃₁N₀.₃₃ on Si", "family": "amorphous insulators on silicon, germanium and other cubic channels", "design": {"channel": "Si", "host": "Ge", "guest": "Al", "share": 0.4, "nitrogen": 0.2}, "what": "one cell of amorphous Ge₀.₆Al₀.₄O₁.₃₁N₀.₃₃", "formula": "Al18Ge27N14O60", "method": "Quenched from the melt with the learned potential PET-MAD, which also gave the vibrations, and relaxed with its cell in r²SCAN (our DFT code). The gap with vibrations is from one snapshot, so its difference from the gap at rest is noisy. A gap is at Γ. It passes over one filled level for every 20 anions, and up to as many empty ones that are spread over fewer than ten atoms. The optical permittivity is from r²SCAN in VASP.", "check_against_measurements": {"summary": "This method failed its check, against internal photoemission from one group on 12 channels and photoemission from seven groups on silicon. Between channels, a change in the insulator's conduction edge over the channel's valence edge was 0.68 eV off (root mean square), where 0.5 was allowed and predicting no change gives 0.70. A change of insulator was 0.69 eV off for electrons, against 0.64, and 0.87 for holes, against 0.92. Without silica, both were about twice as far off as predicting no change. Against internal photoemission, the conduction edges of insulators other than silica lay 0.5 eV too low on silicon, on average, and 0.5 eV too high on germanium. Barriers for holes were 0.7 eV too high on average, and Al₂O₃'s and HfO₂'s on silicon 0.9 to 2.3 eV too high. Nine of the alloy channels weren't compared, SiGe among them. The channel's gap, which the barrier for electrons subtracts, is unchecked, as are the density, the permittivity and the bonds.", "properties": {}}, "caveats": ["By our own rule, a cell is partly crystallised if its cations' strongest Bragg peak is over half a perfect crystal's. Glassy ones have 0.15 to 0.4 of it, and some lie between.", "The hybrid's gaps of these glasses can miss those of real films by about 2 eV either way. Silica's is 9.9 eV against a measured 8.9 (Afanas'ev and Stesmans, 2000)."], "quench_ps": 15.0, "partly_crystallised": false, "density_g_cm3": 3.596, "optical_permittivity_zz": 2.904, "gap_ev": {"r2scan": 2.861, "hse06": 3.907, "dielectric_dependent_pbe0": 5.557, "dielectric_dependent_pbe0_with_vibrations": 5.378}, "cations": {"Al": {"anions_around": 4.389, "median_bond_angstrom": 1.822}, "Ge": {"anions_around": 4.111, "median_bond_angstrom": 1.789}}, "largest_force_left_ev_angstrom": 0.034, "structure_from_learned_potential": {"lattice_angstrom": [[11.879, 0.0, 0.0], [0.0, 11.879, 0.0], [0.0, 0.0, 11.879]], "sites_fractional": [["Al", 0.0629, 0.3635, 0.492], ["N", 0.4818, 0.8488, 0.1889], ["Al", 0.9922, 0.7072, 0.1102], ["O", 0.1852, 0.3925, 0.4172], ["O", 0.3787, 0.7092, 0.6382], ["O", 0.9229, 0.7733, 0.794], ["O", 0.9279, 0.7133, 0.2468], ["Ge", 0.4978, 0.3835, 0.6221], ["O", 0.1018, 0.3328, 0.1624], ["Al", 0.7395, 0.4281, 0.2247], ["N", 0.3667, 0.0183, 0.0513], ["O", 0.905, 0.1934, 0.2754], ["N", 0.5732, 0.9837, 0.6982], ["N", 0.7299, 0.5762, 0.1851], ["Ge", 0.1894, 0.8811, 0.3957], ["O", 0.4589, 0.4816, 0.0899], ["O", 0.6861, 0.7758, 0.286], ["O", 0.1851, 0.9467, 0.9173], ["O", 0.6791, 0.1781, 0.3439], ["O", 0.7193, 0.8185, 0.5843], ["O", 0.438, 0.2798, 0.7122], ["O", 0.6452, 0.3185, 0.7451], ["O", 0.7556, 0.4044, 0.3741], ["O", 0.3368, 0.2106, 0.4571], ["O", 0.4109, 0.3917, 0.3185], ["Al", 0.5792, 0.7199, 0.8982], ["Ge", 0.1633, 0.8407, 0.0185], ["O", 0.4782, 0.2361, 0.1062], ["Al", 0.5845, 0.2003, 0.2307], ["Ge", 0.451, 0.624, 0.737], ["Ge", 0.9956, 0.4486, 0.7005], ["O", 0.0005, 0.3413, 0.9515], ["Ge", 0.5104, 0.0114, 0.8281], ["O", 0.3578, 0.4192, 0.5594], ["O", 0.1898, 0.5881, 0.577], ["O", 0.8601, 0.7378, 0.0242], ["Ge", 0.5325, 0.2664, 0.8252], ["Ge", 0.3806, 0.1336, 0.1414], ["O", 0.7099, 0.626, 0.88], ["O", 0.0195, 0.2282, 0.509], ["O", 0.2411, 0.1894, 0.9951], ["Al", 0.7997, 0.0927, 0.2791], ["Al", 0.9218, 0.1609, 0.5862], ["O", 0.2405, 0.7667, 0.3119], ["Ge", 0.3609, 0.7557, 0.2329], ["O", 0.8095, 0.6209, 0.432], ["N", 0.0732, 0.8406, 0.1375], ["N", 0.0558, 0.0816, 0.1105], ["Ge", 0.5799, 0.722, 0.1959], ["O", 0.8899, 0.2004, 0.7335], ["Al", 0.0523, 0.7077, 0.8175], ["O", 0.5728, 0.3326, 0.5098], ["O", 0.2587, 0.1655, 0.2221], ["O", 0.9265, 0.953, 0.9413], ["Al", 0.9053, 0.2696, 0.8664], ["Ge", 0.2333, 0.7231, 0.6207], ["Ge", 0.8209, 0.7153, 0.5624], ["Ge", 0.4296, 0.8831, 0.0529], ["Ge", 0.9462, 0.4454, 0.0407], ["Al", 0.6941, 0.284, 0.4457], ["N", 0.0357, 0.5508, 0.099], ["O", 0.3676, 0.0616, 0.8163], ["Ge", 0.6913, 0.1733, 0.9987], ["Ge", 0.2789, 0.0599, 0.9328], ["Al", 0.3333, 0.1121, 0.3555], ["O", 0.9497, 0.4631, 0.5569], ["O", 0.5015, 0.8765, 0.9232], ["O", 0.8052, 0.6091, 0.6627], ["O", 0.93, 0.0168, 0.5818], ["N", 0.5732, 0.1368, 0.9015], ["O", 0.3034, 0.7917, 0.0698], ["O", 0.6176, 0.3493, 0.198], ["N", 0.4601, 0.6431, 0.2571], ["O", 0.9793, 0.414, 0.3615], ["N", 0.0519, 0.9442, 0.3608], ["O", 0.7128, 0.8522, 0.8537], ["O", 0.1694, 0.7471, 0.7474], ["O", 0.8685, 0.3818, 0.1563], ["O", 0.8386, 0.5158, 0.9695], ["Ge", 0.9279, 0.9382, 0.4598], ["N", 0.4558, 0.6237, 0.8895], ["Ge", 0.6449, 0.856, 0.7055], ["Ge", 0.92, 0.0638, 0.04], ["Ge", 0.8515, 0.8343, 0.9035], ["O", 0.4605, 0.1151, 0.2702], ["O", 0.6647, 0.3231, 0.9878], ["Ge", 0.1687, 0.4807, 0.1132], ["Ge", 0.539, 0.3651, 0.0577], ["O", 0.6768, 0.1214, 0.1388], ["O", 0.0908, 0.7251, 0.96], ["O", 0.9893, 0.5706, 0.7925], ["O", 0.2458, 0.4596, 0.9911], ["O", 0.2572, 0.5377, 0.2119], ["O", 0.2963, 0.9772, 0.3768], ["O", 0.6235, 0.7156, 0.0483], ["O", 0.5345, 0.519, 0.6659], ["O", 0.7889, 0.2449, 0.5529], ["Al", 0.3721, 0.4966, 0.9229], ["Al", 0.7757, 0.2947, 0.6904], ["O", 0.1893, 0.8316, 0.5328], ["N", 0.839, 0.1702, 0.9684], ["Ge", 0.0218, 0.9633, 0.2102], ["N", 0.1219, 0.3779, 0.6603], ["Al", 0.3997, 0.5051, 0.2265], ["O", 0.8159, 0.9867, 0.3807], ["Al", 0.7515, 0.6278, 0.0326], ["Al", 0.1514, 0.1991, 0.1148], ["Ge", 0.8219, 0.5553, 0.8073], ["Al", 0.8699, 0.4798, 0.4348], ["N", 0.8578, 0.4042, 0.7678], ["O", 0.8686, 0.9937, 0.1686], ["O", 0.3233, 0.5069, 0.7679], ["O", 0.4662, 0.3673, 0.917], ["Al", 0.9706, 0.318, 0.2512], ["Ge", 0.2409, 0.4694, 0.6514], ["O", 0.9317, 0.7933, 0.507], ["Ge", 0.7951, 0.6756, 0.2835], ["Ge", 0.3213, 0.3511, 0.4255], ["O", 0.5695, 0.7341, 0.7456]]}, "structure_after_r2scan": {"lattice_angstrom": [[11.974, 0.048, 0.179], [0.048, 11.855, 0.247], [0.179, 0.247, 11.727]], "sites_fractional": [["Al", 0.0639, 0.3658, 0.4941], ["N", 0.4718, 0.847, 0.1891], ["Al", 0.9903, 0.7095, 0.1053], ["O", 0.1863, 0.3968, 0.4177], ["O", 0.3854, 0.7161, 0.6293], ["O", 0.9324, 0.7869, 0.7858], ["O", 0.9202, 0.716, 0.2424], ["Ge", 0.4977, 0.3868, 0.6185], ["O", 0.1013, 0.3304, 0.1646], ["Al", 0.7406, 0.4248, 0.2258], ["N", 0.3669, 0.0231, 0.049], ["O", 0.9045, 0.1875, 0.2861], ["N", 0.5798, 0.9901, 0.6914], ["N", 0.7317, 0.574, 0.1862], ["Ge", 0.1832, 0.8785, 0.396], ["O", 0.4613, 0.4829, 0.0904], ["O", 0.6772, 0.7719, 0.2847], ["O", 0.1921, 0.9515, 0.9126], ["O", 0.6789, 0.1755, 0.3499], ["O", 0.7197, 0.8196, 0.5757], ["O", 0.444, 0.281, 0.716], ["O", 0.6489, 0.3262, 0.743], ["O", 0.7581, 0.402, 0.3764], ["O", 0.3253, 0.203, 0.4616], ["O", 0.4085, 0.383, 0.3158], ["Al", 0.5739, 0.7153, 0.8982], ["Ge", 0.162, 0.8439, 0.0156], ["O", 0.4829, 0.235, 0.1112], ["Al", 0.5846, 0.1982, 0.2375], ["Ge", 0.4564, 0.6286, 0.7301], ["Ge", 0.9959, 0.4551, 0.7021], ["O", 0.002, 0.3432, 0.9514], ["Ge", 0.5165, 0.0147, 0.8244], ["O", 0.357, 0.4137, 0.5581], ["O", 0.2005, 0.5917, 0.5717], ["O", 0.8582, 0.7391, 0.0185], ["Ge", 0.5382, 0.2697, 0.8278], ["Ge", 0.3879, 0.1284, 0.1454], ["O", 0.7053, 0.6233, 0.8836], ["O", 0.0248, 0.2288, 0.5145], ["O", 0.2323, 0.1944, 0.9791], ["Al", 0.7984, 0.089, 0.2847], ["Al", 0.9238, 0.1595, 0.5906], ["O", 0.233, 0.7605, 0.3182], ["Ge", 0.3534, 0.7503, 0.2367], ["O", 0.8069, 0.6192, 0.433], ["N", 0.0719, 0.8405, 0.1379], ["N", 0.056, 0.0832, 0.1082], ["Ge", 0.5711, 0.7228, 0.1978], ["O", 0.8945, 0.2036, 0.7369], ["Al", 0.0529, 0.7105, 0.8159], ["O", 0.5714, 0.3321, 0.5063], ["O", 0.2617, 0.167, 0.2168], ["O", 0.9258, 0.9569, 0.9407], ["Al", 0.9086, 0.2732, 0.8686], ["Ge", 0.2402, 0.7234, 0.6201], ["Ge", 0.8185, 0.7128, 0.5601], ["Ge", 0.4241, 0.8842, 0.0504], ["Ge", 0.9492, 0.446, 0.0419], ["Al", 0.6953, 0.2797, 0.45], ["N", 0.0353, 0.5509, 0.0986], ["O", 0.3761, 0.0666, 0.8122], ["Ge", 0.6915, 0.1711, 0.0006], ["Ge", 0.2814, 0.0674, 0.9278], ["Al", 0.3278, 0.1086, 0.3582], ["O", 0.9491, 0.4653, 0.5573], ["O", 0.5017, 0.8766, 0.9208], ["O", 0.8017, 0.609, 0.6672], ["O", 0.9267, 0.015, 0.5847], ["N", 0.5787, 0.1352, 0.9012], ["O", 0.2996, 0.7929, 0.0672], ["O", 0.6207, 0.347, 0.1983], ["N", 0.4542, 0.6385, 0.2626], ["O", 0.9798, 0.4112, 0.3618], ["N", 0.0482, 0.9429, 0.3625], ["O", 0.7181, 0.8544, 0.8461], ["O", 0.1795, 0.7347, 0.7529], ["O", 0.8703, 0.3774, 0.1591], ["O", 0.8406, 0.5186, 0.9723], ["Ge", 0.9249, 0.9357, 0.4649], ["N", 0.4528, 0.6215, 0.8843], ["Ge", 0.6496, 0.8606, 0.7008], ["Ge", 0.922, 0.065, 0.04], ["Ge", 0.8546, 0.8408, 0.8962], ["O", 0.4603, 0.1096, 0.2777], ["O", 0.6643, 0.3215, 0.9836], ["Ge", 0.1675, 0.4803, 0.1163], ["Ge", 0.5413, 0.3666, 0.0589], ["O", 0.6767, 0.1187, 0.1449], ["O", 0.0852, 0.732, 0.96], ["O", 0.9856, 0.5765, 0.7909], ["O", 0.2469, 0.4551, 0.9939], ["O", 0.2558, 0.538, 0.2103], ["O", 0.2894, 0.9725, 0.3645], ["O", 0.6182, 0.7141, 0.049], ["O", 0.5337, 0.5236, 0.6527], ["O", 0.7915, 0.2448, 0.5567], ["Al", 0.3703, 0.4933, 0.9179], ["Al", 0.7812, 0.2988, 0.6931], ["O", 0.1867, 0.8361, 0.5388], ["N", 0.8391, 0.1733, 0.972], ["Ge", 0.0209, 0.9617, 0.2106], ["N", 0.1208, 0.3828, 0.6621], ["Al", 0.3969, 0.5028, 0.2263], ["O", 0.8111, 0.9783, 0.3871], ["Al", 0.7498, 0.6307, 0.0335], ["Al", 0.1534, 0.2, 0.1091], ["Ge", 0.8195, 0.5532, 0.8125], ["Al", 0.8697, 0.4778, 0.4343], ["N", 0.8593, 0.4056, 0.7724], ["O", 0.8699, 0.9938, 0.173], ["O", 0.3252, 0.5032, 0.7649], ["O", 0.4676, 0.3673, 0.9195], ["Al", 0.9702, 0.3121, 0.2565], ["Ge", 0.2425, 0.4696, 0.6516], ["O", 0.9345, 0.7887, 0.5111], ["Ge", 0.7887, 0.6745, 0.2812], ["Ge", 0.3181, 0.3455, 0.4277], ["O", 0.5727, 0.738, 0.7437]]}, "run_times": ["r²SCAN and HSE06 on the channel's crystal in our DFT code (8 atoms): 26 s on 16 vCPUs (Intel Xeon).", "melt, quench and vibrations of the glass with PET-MAD, 6 runs (119 atoms): 2,184 to 2,567 s each on 4 vCPUs (AMD EPYC).", "r²SCAN relaxation of the glass in our DFT code, 6 runs (119 atoms): 237 to 521 s each on 16 vCPUs (Intel Xeon).", "levels of the glass in our DFT code, once with HSE06 and twice with dielectric-dependent PBE0, 6 runs (119 atoms): 256 to 928 s each on 16 vCPUs (AMD EPYC, Intel Xeon).", "melt and quench of the insulator on the channel with PET-MAD, 10 runs (234 atoms): 526 to 2,603 s each on 16 vCPUs (AMD EPYC, Intel Xeon).", "r²SCAN relaxation of the stack in our DFT code, 10 runs (234 atoms): 200 to 549 s each on 16 vCPUs (AMD EPYC, Intel Xeon)."]}